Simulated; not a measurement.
{"formula": "YMnInBr6", "space_group": "P-31c", "property": "altermagnetism and spin splitting", "method": {"name": "r²SCAN+U+rVV10 (U = 1.7 eV on Mn)", "program": "dft", "known_error": "Its classing of a given order agreed with a second analysis for all 137 antiferromagnets in our tests, so it is as sure as the calculated order and structure."}, "notes": ["These values belong to the calculated collinear order, which may well not be the real one, and another order would have others.", "The remaining notes are on the crystal's structure and ground state.", "In our tests on five chlorides and bromides, the gap in r²SCAN with a U was up to 1.5 eV too narrow.", "r²SCAN+U+rVV10 can choose the wrong magnetic order, or give one to a crystal that really has none."], "caution": "The crystal's structure or ground state is in some doubt; see the notes after the results.", "structure": {"cell": {"a": 7.09, "c": 13.833}, "sites": [["Y", "2c", "1/3", "2/3", 0.25], ["Mn", "2d", "2/3", "1/3", 0.25], ["In", "2b", 0, 0, 0], ["Br", "12i", 0.0103, 0.3768, 0.635]], "relaxed_in": "r²SCAN+U+rVV10 (U = 1.7 eV on Mn)", "starting_structure": "a calculated one from the Alexandria database"}, "values": {"is_altermagnet": false, "largest_spin_moment_within_a_sphere_μB": 4.56}, "ground_state": {"method": "r²SCAN+U+rVV10", "program": "dft", "energy_above_hull_meV_per_atom": 34, "magnetic_order": "antiferromagnetic", "kind_of_order_is_decided_in_this_method": false}, "notes_on_the_results": {"notes": ["In the calculated order, spins are parallel out to 7.09 Å, and opposed in all of the Mn–Mn pairs at 8.04 Å and in all at 10.72 Å. The real crystal's pattern can be another.", "It isn't an altermagnet, since an inversion takes one spin's atoms to the other's, which makes the two spins' bands the same at every k-point. None of the orders that were searched is one.", "The remaining notes are on the crystal's structure and ground state.", "The magnetic order is undecided, since the lowest states are too close to rank with confidence. The spins lie 7.1 Å or more apart and hardly couple, so they would be paramagnetic at all but the lowest temperatures.", "The gap depends on the order: in r²SCAN+U+rVV10 and on the same k-points, another state, with a net moment of 5.0 μB per formula unit, has a gap that is 0.15 eV narrower."]}}